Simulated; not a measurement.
{"formula": "Cs3Bi2NpS6", "space_group": "C2/m", "property": "refractive index and optical absorption", "method": {"name": "r²SCAN+rVV10 by independent particles, moved to HSE06's gap, without excitons, local fields, phonons or spin–orbit coupling", "program": "dft", "known_error": "In our test on PbTe, whose gap spin–orbit coupling nearly closes, this method falsely made it a solar cell of 28% efficiency."}, "notes": ["In a magnet one shift for all transitions is crude, and those within an ion's own shell, which colour many such crystals, are missing. With Bi and Np, spin–orbit coupling could lower the edge by anything from almost nothing to about 1.2 eV, and no value from this spectrum is corrected for that. If p, d or f levels of Bi and Np form a band edge, spin–orbit coupling mixes them, which can brighten a weak or forbidden transition, though not one that parity forbids, and can shrink the spread between polarisations. r²SCAN+rVV10 misplaces the f levels of Np, so the transitions from or to them are unreliable.", "Spin–orbit coupling, which is left out, splits a partly filled f shell, and may change the gap and this spectrum markedly.", "The onsets share the error of HSE06's gap. We have no test on such magnets, and in our tests on four magnetic dioxides of actinides HSE06 missed the measured gap by 0.3 eV on average.", "The remaining notes are on the crystal's structure and ground state.", "A partly filled 5f shell has several states in r²SCAN, and a calculation can end in one that is up to 0.1 eV per atom above the lowest, with another gap and another ranking of the magnetic orders.", "The ground state's moments on neptunium are the spins alone, without the orbital moments that spin–orbit coupling brings. The real moments on neptunium, and their order, may be quite different, or they may vanish.", "r²SCAN puts the filled 5f levels of neptunium too high and the empty ones too low, so the real gap may be much wider than r²SCAN's.", "The ground state's two gaps alone don't show whether spin–orbit coupling has inverted the bands.", "With spin–orbit coupling a gap in r²SCAN+rVV10 is usually too narrow, unless the bands are inverted, so it needn't be nearer the real one than the gap without.", "r²SCAN+rVV10 can choose the wrong magnetic order, or give one to a crystal that really has none."], "caution": "Some of these results are doubtful; see the notes after them.", "structure": {"cell": {"a": 7.223, "b": 12.509, "c": 8.389, "beta": 106.67}, "sites": [["Cs", "2a", 0, 0, 0], ["Cs", "4g", 0, 0.3324, 0], ["Bi", "4h", 0, 0.1665, 0.5], ["Np", "2d", 0, 0.5, 0.5], ["S", "4i", 0.2316, 0, 0.6902], ["S", "8j", 0.2292, 0.3342, 0.6899]], "relaxed_in": "r²SCAN+rVV10", "starting_structure": "a calculated one from the Alexandria database"}, "values": {"refractive_index_at_long_wavelengths": 2.46, "electronic_permittivity": 6.05, "refractive_index_at_589_nm": 2.64, "refractive_index_at_589_nm_by_polarisation": {"perpendicular to the ab plane": 2.52, "along a": 2.7, "along b": 2.7}, "birefringence_at_long_wavelengths": 0.139, "birefringence_at_589_nm": 0.184, "abbe_number": null, "onset_of_direct_absorption_at_1_per_μm_eV": 2.52, "onset_above_band_gap_eV": 0.49, "onset_of_direct_absorption_at_10_per_μm_eV": 3.99, "direct_absorption_at_589_nm_per_μm": 0.02, "efficiency_of_an_ideal_solar_cell_0.5_μm_thick_by_direct_absorption_percent": 11.1}, "ground_state": {"method": "r²SCAN+rVV10", "program": "dft", "energy_above_hull_meV_per_atom": 0, "magnetic_order": "antiferromagnetic"}, "notes_on_the_results": {"notes": ["Spin–orbit coupling takes much of r²SCAN+rVV10's gap, so this spectrum, which lacks it, may be far from the real one.", "Every transition is moved up by 0.97 eV, which makes the least direct gap 2.06 eV, as in HSE06. The band gap in HSE06 is 2.02 eV, and without phonons nothing is absorbed between the two.", "The transition across r²SCAN+rVV10's least direct gap is forbidden or nearly so: its Kane energy 2|p|²/m is under 0.01 eV. The first transition at that point whose mean Kane energy is 1 eV or more lies 2.29 eV higher.", "Direct absorption that is under 1 per μm, but can still matter in a thick piece, begins at the least direct gap of 2.06 eV.", "Some polarisation reaches 1 per μm at 2.46 eV, and at 2.55 eV all of them do, a spread of 0.08 eV. The first polarisation lies at 3° from a and the last at 5° from c, 72° apart.", "Up to 9 eV, the mean ε₂, smoothed by 0.1 eV, has 5 peaks, of which the lowest in energy and the most prominent are 1.1 at 2.9 eV, 14 at 4.9 eV, 14 at 5.5 eV and 5.5 at 8.5 eV.", "Light of 589 nm lies above the direct gap, so the index there is the real part of a complex one, which we haven't tested and which can change fast with the wavelength. The mean index rises by 0.2205 from 656 to 486 nm, for an Abbe number of 7.5, which doesn't count, since the crystal absorbs at or near those wavelengths.", "Sunlight (AM1.5G) offers 14.1 mA/cm² above the band gap of 2.02 eV, of which a film 500 nm thick on a mirror, with no reflection at its front, absorbs 7.1. With only the radiative loss of a perfect absorber with that gap, a film's efficiency would be 11.1%."]}, "run_times": {"this_property": ["HSE06 single point with band energies, 2 runs (24 atoms, 12 k-points, bands at 3 k-points, spin-polarised): 9.9 to 15 min each on 32 vCPUs (Intel Xeon).", "PBEsol+U single point, 2 runs (24 atoms, 4 k-points, spin-polarised): 39 to 77 s each on 4 vCPUs (Intel Xeon).", "PBEsol+U search for the lowest filling of the orbitals (24 atoms, 4 k-points, spin-polarised, light settings): 30 s on 4 vCPUs (Intel Xeon).", "r²SCAN+rVV10 single point with independent-particle optics, 2 runs (24 atoms, 60 k-points, spin-polarised): 3.0 min (1 k-point for the optics, 62 empty bands) and 72 min (151 empty bands, k·p interpolation between the k-points) on 16 vCPUs (Intel Xeon).", "Together these used 34 vCPU-hours."]}}